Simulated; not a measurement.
{"formula": "C15H12Br2N2", "space_group": "P-1", "property": "orbital make-up of the electronic states", "method": {"name": "r²SCAN+rVV10, with Löwdin's projections of the states", "program": "our DFT code", "known_error": "In our tests on 61 crystals, our DFT code and VASP agreed within 0.05 eV on a centre and 1 point on a share nine times in ten, but another choice of orbitals often changes a share by 10 to 60% of itself, and typically moves a centre by 0.1 eV, or by 0.3 for an early metal's d and 0.7 for a metal's p."}, "notes": ["Our DFT code projects the states on free atoms' orbitals, made orthogonal by Löwdin's method, and our own script averages over energy, so counts and shares are approximate.", "A shell's centre is the mean energy of the middle 80% of its filled states, over all its element's atoms, and its marks are the means around their 10% and 90% points. Its count includes its share of the bonds, so a formally empty shell has one too.", "What a shell has below the lowest energy that is counted, as in the 2s bands of N, O and F, is left out, so its count can be short.", "Energies are from the valence-band top, and states are counted down to −12 eV. A shell may have gaps between its marks, so its centre is a mean and needn't be a level. Weight in a distant band can pull a mark far out, and the centre too.", "The shares of the highest filled and the lowest empty state are means over any states that are degenerate with them. Those within 0.3 eV can differ, since a flatter band nearby can outweigh that state.", "The rest of the states lies in shells that aren't named, such as most elements' outer s, or in no orbital, as between the atoms.", "These states are calculated without spin–orbit coupling, which would split Br 4p.", "The remaining notes are on the crystal's structure and ground state.", "In a crystal of molecules, the gap in r²SCAN+rVV10 was typically 35 to 45% narrower than by G₀W₀ in our tests."], "structure": {"cell": {"a": 6.27, "b": 10.218, "c": 10.762, "alpha": 83.15, "beta": 77, "gamma": 81.69}, "sites": [["C", "2i", 0.0161, 0.2392, 0.365], ["C", "2i", 0.0714, 0.466, 0.3233], ["C", "2i", 0.1668, 0.2332, 0.4576], ["C", "2i", 0.185, 0.1226, 0.5454], ["C", "2i", 0.2329, 0.2257, 0.0811], ["C", "2i", 0.2435, 0.3162, 0.1664], ["C", "2i", 0.2995, 0.334, 0.4514], ["C", "2i", 0.3386, 0.1101, 0.6216], ["C", "2i", 0.3763, 0.6674, 0.9376], ["C", "2i", 0.3908, 0.7588, 0.0197], ["C", "2i", 0.415, 0.1871, 0.9878], ["C", "2i", 0.4405, 0.3699, 0.1576], ["C", "2i", 0.4529, 0.3195, 0.5297], ["C", "2i", 0.4596, 0.4599, 0.2555], ["C", "2i", 0.4752, 0.2075, 0.6144], ["H", "2i", 0.045, 0.146, 0.3203], ["H", "2i", 0.0681, 0.5213, 0.5958], ["H", "2i", 0.0667, 0.5535, 0.2548], ["H", "2i", 0.0831, 0.0441, 0.5515], ["H", "2i", 0.0804, 0.1837, 0.0896], ["H", "2i", 0.1571, 0.749, 0.5852], ["H", "2i", 0.222, 0.6286, 0.943], ["H", "2i", 0.3829, 0.5685, 0.7151], ["H", "2i", 0.4065, 0.1151, 0.9235], ["H", "2i", 0.4041, 0.803, 0.326], ["H", "2i", 0.4439, 0.6028, 0.4742], ["H", "2i", 0.4573, 0.5633, 0.2143], ["N", "2i", 0.0535, 0.3484, 0.2635], ["N", "2i", 0.2773, 0.4526, 0.3684], ["Br", "2i", 0.1349, 0.8194, 0.1417], ["Br", "2i", 0.3663, 0.9548, 0.736]], "relaxed_in": "r²SCAN+rVV10", "starting_structure": "a measured one from the Crystallography Open Database"}, "values": {"filled_shells": {"C 2p": {"electrons_per_atom": 2.7, "centre_eV": -5.31, "lower_mark_eV": -9.4, "upper_mark_eV": -1.4}, "H 1s": {"electrons_per_atom": 0.7, "centre_eV": -6.0, "lower_mark_eV": -9.8, "upper_mark_eV": -3.4}, "N 2p": {"electrons_per_atom": 3.4, "centre_eV": -4.37, "lower_mark_eV": -9.0, "upper_mark_eV": -0.2}, "Br 4p": {"electrons_per_atom": 5.0, "centre_eV": -2.89, "lower_mark_eV": -5.9, "upper_mark_eV": -1.4}}, "shares_within_0.3_eV_of_the_valence_band_top_percent": {"N 2p": 50, "C 2p": 36, "Br 4p": 6, "H 1s": 3, "the rest": 5}, "shares_within_0.3_eV_of_the_conduction_band_bottom_percent": {"C 2p": 84, "H 1s": 5, "Br 4p": 1, "the rest": 10}, "shares_of_the_highest_filled_state_percent": {"N 2p": 51, "C 2p": 35, "Br 4p": 7, "H 1s": 3, "the rest": 5}, "shares_of_the_lowest_empty_state_percent": {"C 2p": 83, "H 1s": 5, "the rest": 11}}, "ground_state": {"method": "r²SCAN+rVV10", "program": "our DFT code", "energy_above_hull_meV_per_atom": 298, "magnetic_order": "none"}, "run_times": {"this_property": ["Our DFT code, r²SCAN+rVV10 single point with density of states (62 atoms, 36 k-points, 324-point k-mesh for the density of states): 2.1 min on 16 vCPUs (AMD EPYC)."]}}